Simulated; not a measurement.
{"formula": "Sc2GeS", "space_group": "R-3m", "property": "surface energy and work function", "of": {"face": "(1 0 -1 4)", "termination": "Sc2GeS, with Sc2GeS at 2.69 Å beneath it as cut"}, "method": {"name": "r²SCAN on a slab", "program": "dft", "known_error": "In our r²SCAN tests, work functions were 0.2 eV too low on average and up to 0.7 (37 faces of 16 crystals), and five elements' mean surface energies within 21% of measurement; compounds' are untested."}, "notes": ["The surface stress is rough: in our test on one face of a metal, it went from 0.8 to 1.9 N/m with the mesh and the thickness.", "The cut breaks 6.9 Sc–Ge (2.69 Å) and 6.9 Sc–S (2.69 Å) bonds per nm², for the two new faces together.", "The slab is bare and stoichiometric. A learned potential (PET-OMat) chose its cut and starting positions, from which r²SCAN relaxed it. A reconstruction may have been missed, and no other thickness was tried."], "values": {"surface_energy_J_per_m2": 0.76, "work_function_eV": 4.01, "tensile_surface_stress_averaged_over_directions_N_per_m": 1.8, "outer_atoms_move_out_from_slab_middle_A": {"Sc": -0.12, "S": 0.0, "Ge": 0.2}}, "structure": {"cell": {"a": 3.78, "c": 18.884}, "sites": [["Sc", "6c", 0, 0, 0.2502], ["Ge", "3a", 0, 0, 0], ["S", "3b", 0, 0, 0.5]], "relaxed_in": "r²SCAN", "starting_structure": "a calculated one from the Alexandria database", "slab": {"atoms": 24, "thickness_A": 16.1, "surface_cell": {"a": 3.78, "b": 7.66, "gamma": 90.0}}}, "ground_state": {"method": "r²SCAN", "program": "dft", "energy_above_hull_meV_per_atom": 24, "magnetic_order": "none"}, "run_times": {"this_property": ["The learned potential PET-OMat, first guess at the structure, which DFT may not use (4 atoms): 9 s on 4 vCPUs (Intel Xeon).", "The learned potential PET-OMat, screening and relaxations of candidate slabs, 3 runs (at most 112 atoms): from 26 s (1 face) to 1.8 min (13 faces) on 16 vCPUs (AMD EPYC), summing to 3.0 min.", "r²SCAN relaxation in a fixed cell (24 atoms, 50 k-points, cell with vacuum, 5 steps): 74 s on 4 vCPUs (Intel Xeon 6975P-C).", "r²SCAN single point (24 atoms, 120 k-points, cell with vacuum): 33 s on 16 vCPUs (Intel Xeon).", "r²SCAN single point (4 atoms, 3,000 k-points): 38 s on 4 vCPUs (AMD EPYC 9R45).", "r²SCAN relaxation in a fixed cell, 3 runs (cell with vacuum): from 17 s (16 atoms, 60 k-points, 4 steps) to 63 s (40 atoms, 30 k-points, 5 steps) on 16 vCPUs (AMD EPYC), summing to 2.3 min.", "r²SCAN single point, 6 runs: from 19 s (16 atoms, 135 k-points, cell with vacuum) to 83 s (40 atoms, 72 k-points, cell with vacuum) on 16 vCPUs (AMD EPYC), summing to 4.0 min.", "Together these used 2.8 vCPU-hours.", "These runs were for 4 cuts of its faces together."]}}